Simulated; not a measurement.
{"material": "amorphous SiO₂/largely crystalline HfO₂ with an oxide layer of Nd", "family": "dipole layers between amorphous silica and largely crystalline hafnia", "design": {"dopant": "Nd", "codopant": null, "share": 50}, "added_cations_1e14_per_cm2": {"Nd": 7.26}, "method": "Learned potentials made this structure. NEP89 quenched the two films, and PET-MAD relaxed them, and then, with every mass set to 25 u, melted the middle of the stack at 5000 K, held it at 3200 K for 4.5 ps, cooled it to 1400 K in 9 ps and then to 100 K, and relaxed it. r²SCAN in our DFT code at 500 eV (PAW, Γ point, dipole correction) then relaxed it for up to 12 steps, towards 0.12 eV/Å. Atoms tagged 0 stayed where the potentials put them, and those tagged 2 moved as one body. The undoped stacks' and crystalline oxides' values were calculated beforehand in our DFT code, with the same PAW files. A threshold shift is the vacuum step of a blank, which is the same stack with a layer of HfO₂, less this stack's. The learned potential is poor for open 4f shells, so it melted La in place of Nd, and only the DFT relaxation tells the two apart. There Nd is trivalent, with its 4f electrons held in the core, so their levels are left out of the gap.", "check_against_measurements": "This method missed its check: for six elements, differences between mean shifts were 0.32 V off, where 0.25 was allowed and predicting no change gives 0.44. That supports a large change's direction, and not its size. The other quantities are unchecked. No measured shift was compared for Nd.", "limits": "There is no silicon channel, gate metal or fixed charge, and the layer was put at the interface by hand. The potentials have no explicit long-range electrostatics. PET-MAD's energies favour large dipoles more than r²SCAN's do, so it probably exaggerates differences between layers. The slab's free faces can set its gap. The melt's height is fixed by an assumed volume for each oxide, which the added thickness mostly repeats.", "note": "This is one small glass. Its step scatters from glass to glass by 0.6 to 1.2 V, depending on the layer, so only the mean of many is a prediction. A state's shares are as our DFT code divides it among the atoms, and another division would give other shares.", "caution": "Some of these results are doubtful; see the notes after them.", "zero_of_the_shifts": "The blank only adds HfO₂ to HfO₂, which should shift nothing, yet its vacuum step lies 0.26 ± 0.05 V from that of the stack with no layer, for an unknown cause. So the zero of these shifts is unsure by about that much, and those from the blank were mostly more negative than the measured ones.", "threshold_shift_of_all_cells_V": {"mean": -0.508, "standard_error": 0.069, "cells": 127, "mean_from_the_stack_with_no_layer": -0.242}, "r2SCAN": {"vacuum_step_hafnia_less_silica_eV": 0.639, "slab_gap_eV": 3.224, "highest_filled_state_shares": {"O": 0.95, "Si": 0.0, "Hf": 0.05, "Nd": 0.0}, "lowest_empty_state_shares": {"O": 0.6, "Si": 0.22, "Hf": 0.0, "Nd": 0.18}, "threshold_shift_V": -2.188, "largest_force_left_eV_per_angstrom": 0.149, "dopants": {"Nd": {"effective_coordination_number": 5.14, "oxygen_bond_angstrom": 2.36, "share_of_its_oxygens_on_Si": 0.52, "share_of_its_oxygens_on_Hf": 0.52}}, "Si_O_Si_bridges": 41, "oxygens_on_one_Si": 13, "O_O_bonds": 0}, "structure_from_the_learned_potentials": {"cell_angstrom": [10.5, 10.5, 30.0], "elements": "O O Si O O O O O O O Si O O O Si Si O O Si Si O O Si Si O O Si O Si Si O Si Si Si Si Si O Si Si O Si O Si O O O O O Si O O O O O O Si O O O O O O O Si O O Si O O O O O Hf O O Hf O O O O O Hf Hf Hf O Hf O O O O Hf O O O Hf O O Hf Hf O O O O O O O Hf O O O Hf Hf Hf O O O O O O O O Hf O O O Hf Hf Hf O Hf O Hf O O Hf O O O O Hf Hf Hf O O Nd Nd O Nd O O Nd Nd O O O O O O Nd O Nd O O Nd", "tags": "01011101001011010000100101111100011100000000010100001111011111011111100021121221221111222221221111221121121221112112212122112112122221121122122111111111111111111111", "positions_angstrom": [[8.918, 8.432, 8.636], [6.335, 0.118, 13.987], [9.775, 1.052, 7.402], [8.167, 10.237, 10.353], [0.463, 9.482, 10.221], [5.908, 0.306, 11.342], [4.837, 8.443, 8.234], [9.616, 5.78, 13.894], [6.283, 1.078, 8.85], [0.777, 1.049, 6.815], [3.008, 9.072, 13.624], [5.702, 6.305, 5.805], [0.63, 1.243, 11.673], [5.03, 6.765, 10.266], [7.134, 6.383, 6.678], [0.06, 10.434, 16.131], [3.78, 4.45, 5.55], [2.109, 9.531, 5.69], [1.842, 8.138, 6.531], [5.511, 2.351, 8.204], [10.47, 7.75, 18.708], [2.535, 3.349, 7.504], [4.111, 5.93, 6.201], [7.83, 3.9, 10.621], [6.579, 3.515, 7.981], [2.702, 10.446, 14.461], [0.65, 0.94, 10.138], [3.698, 5.186, 11.761], [9.894, 2.852, 15.15], [9.192, 8.976, 10.143], [4.159, 5.885, 7.825], [8.142, 3.76, 7.703], [2.794, 3.078, 9.073], [10.003, 4.688, 12.805], [2.2, 5.405, 11.115], [1.846, 8.598, 10.858], [8.94, 2.442, 7.103], [2.239, 0.499, 6.388], [9.228, 8.556, 7.045], [8.087, 7.658, 6.276], [5.133, 6.892, 8.668], [8.111, 5.044, 6.678], [3.501, 2.99, 6.24], [4.367, 2.756, 9.273], [4.866, 2.257, 6.73], [10.098, 3.21, 13.539], [2.849, 6.98, 5.882], [6.331, 4.554, 10.776], [3.508, 9.333, 8.563], [3.264, 0.193, 7.669], [6.653, 6.576, 8.22], [2.259, 8.384, 8.1], [8.943, 7.994, 11.346], [1.887, 6.972, 10.656], [1.028, 4.91, 12.148], [5.222, 0.324, 12.823], [0.204, 7.961, 6.588], [2.217, 4.372, 9.859], [7.613, 2.294, 10.814], [5.942, 6.239, 12.752], [4.435, 9.357, 12.816], [0.518, 8.987, 15.585], [8.663, 4.085, 9.214], [7.016, 0.879, 10.315], [3.098, 9.417, 10.147], [9.013, 10.322, 16.647], [5.27, 5.628, 11.444], [1.913, 1.748, 9.503], [8.833, 4.539, 11.699], [9.102, 10.183, 6.793], [2.8, 1.732, 5.457], [9.939, 0.973, 9.022], [10.38, 8.022, 24.116], [6.845, 10.454, 18.829], [8.602, 2.825, 20.071], [6.879, 2.774, 24.118], [1.685, 5.148, 20.84], [1.632, 4.067, 24.49], [3.38, 1.299, 22.729], [5.124, 10.443, 20.818], [10.378, 9.274, 22.532], [3.38, 2.773, 24.116], [3.374, 8.976, 20.455], [10.321, 9.17, 20.404], [5.267, 2.627, 20.275], [8.691, 6.498, 19.141], [8.63, 1.628, 24.543], [3.38, 6.55, 22.731], [6.881, 6.549, 22.73], [8.628, 9.317, 24.49], [8.63, 5.437, 23.018], [6.956, 7.78, 18.829], [10.38, 6.551, 22.727], [1.628, 1.626, 24.541], [1.593, 1.108, 19.156], [1.666, 2.6, 20.667], [3.256, 2.397, 18.571], [10.452, 3.763, 20.377], [3.38, 8.023, 24.118], [5.129, 1.627, 24.542], [1.665, 10.412, 20.889], [3.315, 7.632, 18.73], [10.379, 1.3, 22.73], [3.305, 10.331, 18.915], [6.883, 5.156, 18.826], [5.13, 6.877, 24.542], [2.102, 3.779, 17.204], [6.879, 9.272, 22.534], [10.379, 4.024, 22.536], [8.567, 10.356, 20.984], [6.953, 9.162, 20.438], [5.07, 1.041, 18.932], [6.881, 8.022, 24.117], [1.62, 7.912, 20.645], [8.566, 5.224, 20.897], [5.125, 4.068, 24.491], [8.626, 4.069, 24.492], [8.604, 6.458, 17.02], [6.88, 1.3, 22.731], [0.58, 2.824, 18.4], [8.632, 6.876, 24.543], [5.13, 0.186, 23.018], [8.687, 7.91, 20.59], [10.28, 0.23, 19.147], [3.379, 4.023, 22.533], [3.442, 3.706, 20.378], [6.896, 3.942, 20.438], [1.628, 0.187, 23.015], [5.131, 7.895, 20.508], [5.129, 5.437, 23.018], [5.129, 9.317, 24.491], [8.628, 0.188, 23.017], [6.879, 4.022, 22.535], [5.462, 6.789, 16.976], [5.156, 6.5, 18.999], [1.628, 9.318, 24.489], [3.363, 4.981, 18.812], [5.107, 5.16, 20.818], [3.38, 9.272, 22.533], [10.38, 2.773, 24.118], [1.589, 6.451, 19.201], [1.629, 5.437, 23.018], [1.628, 6.877, 24.543], [7.358, 7.64, 14.885], [7.075, 8.224, 12.813], [6.953, 5.586, 15.835], [3.205, 3.005, 15.714], [1.976, 1.941, 13.575], [1.885, 8.892, 12.429], [3.077, 7.884, 14.671], [2.939, 9.056, 16.715], [0.072, 6.705, 15.796], [4.934, 10.361, 16.82], [6.162, 2.211, 17.629], [1.32, 0.371, 17.101], [10.487, 1.272, 15.083], [4.327, 1.631, 13.113], [0.561, 3.759, 15.815], [5.176, 1.73, 15.585], [1.706, 5.812, 17.129], [8.546, 1.665, 18.07], [10.344, 5.236, 19.048], [8.449, 3.02, 15.809], [6.956, 8.947, 16.775]]}, "structure_after_r2SCAN": {"cell_angstrom": [10.5, 10.5, 30.0], "elements": "O O Si O O O O O O O Si O O O Si Si O O Si Si O O Si Si O O Si O Si Si O Si Si Si Si Si O Si Si O Si O Si O O O O O Si O O O O O O Si O O O O O O O Si O O Si O O O O O Hf O O Hf O O O O O Hf Hf Hf O Hf O O O O Hf O O O Hf O O Hf Hf O O O O O O O Hf O O O Hf Hf Hf O O O O O O O O Hf O O O Hf Hf Hf O Hf O Hf O O Hf O O O O Hf Hf Hf O O Nd Nd O Nd O O Nd Nd O O O O O O Nd O Nd O O Nd", "tags": "01011101001011010000100101111100011100000000010100001111011111011111100021121221221111222221221111221121121221112112212122112112122221121122122111111111111111111111", "positions_angstrom": [[8.918, 8.432, 8.636], [6.277, 0.161, 13.822], [9.775, 1.052, 7.402], [8.203, 10.266, 10.33], [0.424, 9.418, 10.213], [5.92, 0.277, 11.241], [4.837, 8.443, 8.234], [9.546, 5.642, 13.952], [6.283, 1.078, 8.85], [0.777, 1.049, 6.815], [3.062, 9.054, 13.509], [5.702, 6.305, 5.805], [0.697, 1.22, 11.66], [5.043, 6.783, 10.267], [7.134, 6.383, 6.678], [0.01, 10.271, 15.857], [3.78, 4.45, 5.55], [2.109, 9.531, 5.69], [1.842, 8.138, 6.531], [5.511, 2.351, 8.204], [10.411, 7.656, 18.321], [2.535, 3.349, 7.504], [4.111, 5.93, 6.201], [7.806, 3.93, 10.616], [6.579, 3.515, 7.981], [2.773, 10.42, 14.346], [0.66, 0.976, 10.133], [3.679, 5.225, 11.757], [9.864, 2.552, 14.879], [9.193, 8.969, 10.148], [4.159, 5.885, 7.825], [8.142, 3.76, 7.703], [2.794, 3.078, 9.073], [9.954, 4.646, 12.786], [2.169, 5.408, 11.119], [1.816, 8.574, 10.824], [8.94, 2.442, 7.103], [2.239, 0.499, 6.388], [9.228, 8.556, 7.045], [8.087, 7.658, 6.276], [5.133, 6.892, 8.668], [8.111, 5.044, 6.678], [3.501, 2.99, 6.24], [4.367, 2.756, 9.273], [4.866, 2.257, 6.73], [9.97, 3.098, 13.32], [2.849, 6.98, 5.882], [6.289, 4.546, 10.77], [3.508, 9.333, 8.563], [3.264, 0.193, 7.669], [6.653, 6.576, 8.22], [2.259, 8.384, 8.1], [8.833, 7.996, 11.325], [1.868, 6.95, 10.587], [0.977, 4.937, 12.134], [5.15, 0.379, 12.677], [0.204, 7.961, 6.588], [2.211, 4.351, 9.876], [7.614, 2.317, 10.807], [5.953, 6.26, 12.746], [4.421, 9.386, 12.603], [0.603, 8.856, 15.355], [8.663, 4.085, 9.214], [7.052, 0.897, 10.291], [3.063, 9.422, 10.127], [8.984, 10.12, 16.41], [5.254, 5.639, 11.451], [1.911, 1.746, 9.443], [8.781, 4.634, 11.664], [9.102, 10.183, 6.793], [2.8, 1.732, 5.457], [9.939, 0.973, 9.022], [10.296, 7.921, 23.81], [6.811, 10.373, 18.55], [8.526, 2.748, 19.745], [6.795, 2.673, 23.812], [1.61, 5.052, 20.514], [1.548, 3.966, 24.184], [3.295, 1.198, 22.423], [5.055, 10.34, 20.508], [10.294, 9.172, 22.226], [3.295, 2.671, 23.81], [3.275, 8.872, 20.158], [10.246, 9.066, 20.096], [5.176, 2.533, 20.006], [8.55, 6.381, 18.856], [8.546, 1.527, 24.237], [3.295, 6.448, 22.425], [6.796, 6.448, 22.424], [8.544, 9.216, 24.184], [8.546, 5.335, 22.712], [6.845, 7.708, 18.576], [10.296, 6.45, 22.421], [1.544, 1.525, 24.235], [1.52, 1.028, 18.891], [1.593, 2.503, 20.388], [3.202, 2.303, 18.281], [10.371, 3.678, 20.066], [3.296, 7.922, 23.812], [5.045, 1.525, 24.236], [1.587, 10.305, 20.589], [3.207, 7.556, 18.386], [10.295, 1.199, 22.424], [3.226, 10.253, 18.638], [6.776, 5.104, 18.581], [5.046, 6.775, 24.236], [2.111, 3.646, 16.939], [6.794, 9.171, 22.228], [10.294, 3.922, 22.23], [8.492, 10.26, 20.67], [6.882, 9.074, 20.158], [5.01, 0.949, 18.672], [6.797, 7.92, 23.811], [1.522, 7.801, 20.328], [8.462, 5.127, 20.6], [5.041, 3.966, 24.185], [8.542, 3.968, 24.186], [8.391, 6.43, 16.753], [6.796, 1.198, 22.424], [0.534, 2.782, 18.13], [8.548, 6.775, 24.237], [5.045, 0.085, 22.711], [8.627, 7.81, 20.272], [10.218, 0.146, 18.864], [3.295, 3.922, 22.226], [3.368, 3.629, 20.097], [6.812, 3.837, 20.138], [1.544, 0.086, 22.709], [5.013, 7.787, 20.207], [5.045, 5.336, 22.712], [5.044, 9.216, 24.185], [8.544, 0.087, 22.711], [6.795, 3.92, 22.228], [5.417, 6.798, 16.649], [5.076, 6.42, 18.686], [1.543, 9.216, 24.182], [3.29, 4.892, 18.496], [5.007, 5.066, 20.516], [3.295, 9.17, 22.227], [10.295, 2.672, 23.812], [1.507, 6.346, 18.886], [1.544, 5.336, 22.712], [1.544, 6.775, 24.236], [7.395, 7.818, 14.612], [6.93, 8.395, 12.612], [6.836, 5.767, 15.28], [3.346, 2.96, 15.474], [2.003, 1.94, 13.667], [1.874, 8.827, 12.392], [3.294, 7.874, 14.528], [2.906, 9.065, 16.498], [-0.111, 6.747, 15.794], [4.908, 10.332, 16.599], [6.179, 2.152, 17.44], [1.244, 0.328, 16.807], [10.373, 0.969, 14.679], [4.276, 1.688, 12.919], [0.74, 3.232, 15.432], [5.281, 1.713, 15.421], [1.559, 5.614, 16.811], [8.488, 1.495, 17.84], [10.229, 5.176, 18.757], [8.502, 2.731, 15.675], [6.857, 8.884, 16.598]]}, "notes_on_the_results": {"known_limit": "Where our DFT code holds a lanthanide's 4f shell in the core, it uses pslibrary's PAW files with an added f projector. That projector was set by agreement with VASP, so a repeat in VASP isn't wholly independent. "}, "run_times": ["melt and quench of 2 cells with the learned potential PET-MAD, 64 runs (164 atoms): 2,869 to 5,592 s each on 4 vCPUs (AMD EPYC, Intel Xeon).", "r²SCAN relaxation in our DFT code, 127 runs (164 atoms): 146 to 1,504 s each on 16 vCPUs (AMD EPYC, Intel Xeon).", "HSE06 single point in our DFT code, 4 runs (164 atoms): 504 to 680 s each on 16 vCPUs (AMD EPYC, Intel Xeon)."]}